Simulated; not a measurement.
{"formula": "Pb2Bi2Se5", "space_group": "P-3m1", "property": "lattice thermal conductivity", "of": {"temperature_K": 600}, "method": {"name": "the phonons' Boltzmann equation with three-phonon, four-phonon and isotope scattering, and wave-like tunnelling between branches, on forces from r²SCAN+rVV10", "program": "The DFT code, phono3py 4.13 and FourPhonon 1.3, with our own scripts for the force constants", "known_error": "In our tests near 300 K, some in PBEsol, crystals that were too anharmonic for this method or had imaginary modes came out at 0.3 to 4 times the measured value."}, "notes": ["The crystal is taken as perfectly ordered, and any mixing of its elements on one kind of site, as in a solid solution, would usually lower the conductivity, and greatly if their masses differ widely.", "An element's sites are numbered in the order in which the structure lists them.", "Wavevectors q are in the reciprocal axes of the conventional cell.", "The vibrations are calculated without spin–orbit coupling, which can shift them with such heavy atoms.", "The remaining notes are on the crystal's structure and ground state.", "The ground state's two gaps alone don't show whether spin–orbit coupling has inverted the bands.", "Without spin–orbit coupling, the gap in r²SCAN+rVV10 of a compound of Pb, Bi or Po can be far wider than the real one, as it is in PbTe and Bi₂Te₃.", "With spin–orbit coupling a gap in r²SCAN+rVV10 is usually too narrow, unless the bands are inverted, so it needn't be nearer the real one than the gap without."], "caution": "Some of these results are doubtful; see the notes after them.", "structure": {"cell": {"a": 4.223, "c": 16.877}, "sites": [["Pb", "2d", "1/3", "2/3", 0.1089], ["Bi", "2c", 0, 0, 0.3298], ["Se", "1a", 0, 0, 0], ["Se", "2d", "1/3", "2/3", 0.4186], ["Se", "2d", "1/3", "2/3", 0.7833]], "relaxed_in": "r²SCAN+rVV10", "starting_structure": "a calculated one from the Materials Project"}, "values": {"conductivity_W_per_m_K": null}, "ground_state": {"method": "r²SCAN+rVV10", "program": "dft", "energy_above_hull_meV_per_atom": 3, "magnetic_order": "none"}, "notes_on_the_results": {"notes": ["The conductivity isn't settled, since in displacements as large as thermal motion's at 600 K the cubic forces are 30.1% of the harmonic ones, and we trust force constants of the lattice at rest only up to 30%. The fitted force constants give no imaginary phonon.", "Its phonons' widths are on average 12.4% of their frequencies, where we trust this perturbation theory only up to 8%. Much of the heat would pass by tunnelling between modes, which this method overestimates in a crystal of weakly bound layers, chains or molecules. The solution itself came to 0.69 W/(m K), as a mean over directions. That and the figures below may be far off, and count as no values. In our tests, crystals that were too anharmonic mostly came out at 0.4 to 0.9 times their measured conductivities, but CuI at 4 times. The force constants were fitted to the forces in 100 randomly displaced supercells, with Born charges found by perturbation theory with r²SCAN.", "By direction, the solution came to 0.82 W/(m K) in the plane of a and b, and 0.43 along c. The lowest isn't settled, since much of it is tunnelling between modes, which this method overestimates across weakly bound layers or chains.", "The heat capacity is 1.42 MJ/(m³ K). In displacements as large as classical thermal motion's, the cubic forces are 30% of the harmonic ones. The strongest bonds set that figure, which says little of a loosely held atom. Over all the modes, most of which carry little heat, the phonons' widths are on average 12.4% of their frequencies. Four-phonon collisions make 14% of the scattering of those that carry the heat.", "Half of the heat is carried by phonons below 25 cm⁻¹, and nine tenths below 96, in a spectrum that reaches 172. Half is carried by free paths of over 7.8 nm, in modes that hold 1.1% of the heat capacity. Half is carried by phonons that are faster than 1.3 km/s, and half by those that live longer than 6.7 ps. These medians follow whichever modes still carry the heat, so more scattering can raise them.", "By frequency, in steps of 20 cm⁻¹ from zero, the shares of the heat are 42, 28, 12, 5, 4 and 5%, with 4% above 120. By branch, counted from the lowest at each wavevector, the first 6 carry 28, 21, 19, 4, 4 and 2%, and the other 21 together 23%.", "These are the 8 modes with the largest shares of the heat on this mesh of 1,445 wavevectors, each with its number of equivalent wavevectors, its frequency, speed and lifetime, and their joint share: branch 3 at q = (1/17, 0, 0), ×6, 17 cm⁻¹, 3.0 km/s, 17 ps, 4.9%; branch 2 at q = (0, 1/17, 1/5), ×6, 10 cm⁻¹, 1.4 km/s, 67 ps, 3.4%; branch 3 at q = (1/17, 0, 1/5), ×6, 18 cm⁻¹, 2.4 km/s, 22 ps, 3.1%; branch 1 at q = (0, 1/17, 1/5), ×6, 9 cm⁻¹, 1.3 km/s, 68 ps, 3.0%; branch 1 at q = (1/17, 0, 0), ×6, 9 cm⁻¹, 1.9 km/s, 25 ps, 3.0%; branch 3 at q = (0, 0, 1/5), ×2, 11 cm⁻¹, 2.7 km/s, 47 ps, 2.6%; branch 2 at q = (1/17, 0, 0), ×6, 10 cm⁻¹, 1.9 km/s, 22 ps, 2.4%; branch 1 at q = (1/17, 0, 1/5), ×6, 11 cm⁻¹, 1.9 km/s, 19 ps, 1.8%. The modes nearest Γ also stand for the longer waves that the mesh misses, so their shares, and those of the lowest frequencies, depend on the mesh.", "It would be 11% higher without four-phonon scattering, the same with one isotope of each element, and 1% lower by relaxation times, which treat every collision as resisting the flow. Tunnelling between modes gives 39% of it, or 0.27 W/(m K), which is left out of the shares of the heat above. Our own correction for the longest sound waves, which phono3py's mesh samples poorly, gives 7% of the conductivity. In grains of 100 nm, whose walls scatter every phonon, it is 0.62 W/(m K), or 90% as much. That includes 0.27 W/(m K) of tunnelling, which was calculated again with the walls' scattering added to the modes' widths. Of the heat in those grains, tunnelling aside, half is carried below 31 cm⁻¹ and nine tenths below 102, and the lowest three branches carry 62%. Tunnelling isn't calculated again for the mean values without four-phonon scattering and with one isotope of each element, but is held at 0.27 W/(m K).", "By the fitted force constants, the lowest optical mode at Γ is 25 cm⁻¹, moving the atoms mostly perpendicular to c, with 69% of its kinetic energy on Bi, 19% on Se (14% on Se2) and 12% on Pb; and the lowest mode of the waves that double the cell, at A, is 12 cm⁻¹, moving the atoms mostly perpendicular to c, with 40% of its kinetic energy on Pb, 34% on Bi and 26% on Se (11% on Se3). Under 40 cm⁻¹ the fit can be off by tens of cm⁻¹, and can hide a weak instability. A mode can be low because its atoms are heavy, so these shares needn't show which atom is held most loosely.", "At 600 K its phonons are strongly damped. Heat then also shifts their frequencies, which is left out, and can change the value by a third or more.", "A separate calculation of its harmonic spectrum, by frozen waves, found no imaginary mode at its own wavevectors."]}, "run_times": {"this_property": ["Drawing of randomly displaced supercells: 1 s on 4 vCPUs (AMD EPYC).", "r²SCAN+rVV10 single point, 86 runs: from 9 s (45 atoms, 4 k-points) to 48 s (45 atoms, 24 k-points) on 16 vCPUs (AMD EPYC), summing to 19 min.", "r²SCAN+rVV10 single point, 18 runs: from 19 s (27 atoms, 8 k-points) to 27 s (36 atoms, 4 k-points) on 4 vCPUs (AMD EPYC), summing to 6.8 min.", "r²SCAN DFPT permittivity and Born charges with their ground state (9 atoms, 225 k-points, 1,152-point k-mesh for the density and further k-points of its own for the field's response): 53 s on 16 vCPUs (AMD EPYC).", "phono3py and FourPhonon, phonon Boltzmann transport with three-phonon scattering and randomly sampled four-phonon processes, after a fit of force constants to given forces (9 atoms, 1,445 three-phonon q-points): 2.8 min on 16 vCPUs (AMD EPYC).", "Together these used 6.5 vCPU-hours."]}}